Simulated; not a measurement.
{"formula": "Cd3ZnCl8", "space_group": "R-3m", "property": "Bader charges", "method": {"name": "r²SCAN+rVV10, with Bader's analysis of the density", "program": "our DFT code", "known_error": "In our tests on over 100 crystals, our DFT code's and VASP's mean charges of an element differed by 0.01 e in the median, and by about 0.3 e at most, in perchlorates, where our DFT code's match a calculation with all the electrons."}, "notes": ["A Bader charge is not an oxidation state: in a salt it's usually smaller, and in an alloy it also counts how the atoms share the space.", "Our own script averages the atoms' charges, and gives any maximum of the density on a bond between two like atoms of a non-metal or metalloid to those atoms.", "The remaining notes are on the crystal's structure and ground state.", "The gap of a halide in r²SCAN+rVV10 is typically 25 to 35% too narrow, by our tests."], "values": {"mean_charges_e": {"Cd": 1.21, "Zn": 1.23, "Cl": -0.61}, "mean_basin_volumes_Å3": {"Cd": 15.7, "Zn": 10.5, "Cl": 28.3}}, "structure": {"cell": {"a": 7.523, "c": 17.482}, "sites": [["Cd", "9d", 0.5, 0, 0.5], ["Zn", "3b", 0, 0, 0.5], ["Cl", "6c", 0, 0, 0.2495], ["Cl", "18h", 0.1576, 0.8424, 0.5803]], "relaxed_in": "r²SCAN+rVV10", "starting_structure": "a calculated one from the Alexandria database"}, "ground_state": {"method": "r²SCAN+rVV10", "program": "our DFT code", "energy_above_hull_meV_per_atom": 13, "magnetic_order": "none"}, "run_times": {"this_property": ["Our DFT code, r²SCAN+rVV10 single point with Bader charges (12 atoms, 5×5×5 k-mesh): 27 s on 4 vCPUs (Intel Xeon)."]}}